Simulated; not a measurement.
{"formula": "EuFeO3", "space_group": "Pnma", "property": "band gap", "method": {"name": "HSE06, without phonons or spin–orbit coupling", "program": "dft", "known_error": "In our tests on 44 magnetic insulators of 3d metals, HSE06 missed the measured gap, mostly an edge of absorption, by 0.7 eV on average, and was usually too wide."}, "notes": ["The least direct gap is taken within one spin.", "HSE06 can hold up moments and open a false gap in a compound that is really a metal, as many with one d electron or a mixed valence are.", "HSE06 with spin–orbit coupling isn't set up here for magnets.", "Spin–orbit coupling, which is left out, splits a partly filled f shell, and may change this gap markedly.", "Coordinates of k are in the reciprocal axes of the conventional cell.", "The remaining notes are on the crystal's structure and ground state.", "r²SCAN puts Eu's filled 4f levels too high, which narrows the gap of a compound of divalent Eu or closes it, and its volume can be 5% too small. It also binds trivalent Eu too weakly, by about 0.6 eV for each Eu atom beyond its usual error, in our test against measurement.", "r²SCAN+U can choose the wrong magnetic order, or give one to a crystal that really has none."], "caution": "The crystal's structure or ground state is in some doubt; see the notes after the results.", "values": {"band_gap_eV": 2.35, "gap_type": "indirect", "valence_top_at": "zone-boundary point k = (0, 0.5, 0.5)", "conduction_bottom_at": "zone-boundary point k = (0.5, 0, 0.5)", "least_direct_gap_eV": 2.39, "least_direct_gap_at": "zone-boundary point k = (0, 0.5, 0.5)", "band_gap_with_spin_orbit_eV": null, "sizes_of_the_largest_moments_within_atomic_spheres_μB": {"Eu": 5.9, "Fe": 3.98}}, "measured": ["Measured on EuFeO3 (Pnma): band gap 2.5 eV (film, spectroscopic ellipsometry).", "Measured on EuFeO3 (Pnma): band gap 2.31 eV (nanostructure, diffuse reflectance)."], "structure": {"cell": {"a": 5.565, "b": 7.716, "c": 5.412}, "sites": [["Eu", "4c", 0.0502, 0.25, 0.493], ["Fe", "4a", 0, 0, 0], ["O", "4c", 0.472, 0.25, 0.5895], ["O", "8d", 0.1944, 0.5448, 0.6938]], "relaxed_in": "r²SCAN+U (U = 2.5 eV on Fe)", "starting_structure": "a measured one from the Crystallography Open Database"}, "ground_state": {"method": "r²SCAN+U", "program": "dft", "energy_above_hull_meV_per_atom": 0, "band_gap_eV": 0.16, "magnetic_order": "ferrimagnetic"}, "notes_on_the_results": {"notes": ["Both edges belong to the majority spin.", "The remaining notes are on the crystal's structure and ground state.", "Its Eu has a moment of about 6 μB, which marks it as trivalent, or nearly so. The real trivalent ion has no moment in its ground state, since its orbital moment, which is left out here, cancels its spin. r²SCAN+U also puts its one empty majority-spin 4f level at or just above the Fermi level, which closes any real gap or makes it far too narrow."]}, "run_times": {"this_property": ["HSE06 single point with band energies, 2 runs (20 atoms, 36 k-points, spin-polarised): 78 s (bands at 7 k-points) and 84 s (bands at 5 k-points) on 16 vCPUs (AMD EPYC)."]}}